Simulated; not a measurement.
{"formula": "Ca2Sb2S5", "space_group": "P2_1/c", "property": "point defect", "of": {"defect": "Te on Sb's site", "site": ["Sb", "4e", 0.3846, 0.6596, 0.9467]}, "method": {"name": "DD-RSH-CAM supercell at one k-point, with the atoms held where r²SCAN+rVV10 left them after a search in PBEsol, and corrected for its size", "program": "VASP 6.6.1, with our DFT code for the band gap and the permittivities, our DFT code for the step to the valence-band top, and pydefect 0.10.1 for the correction", "known_error": "Seventeen donors' levels were 0.19 eV from measured ones on average, but the six deeper than 0.1 eV were 0.4 off and the worst 1.7. Any check of this hybrid's levels against measurement, here or in the notes, used r²SCAN's step from the supercell's highest filled level to the valence-band top. None was repeated with the hybrid's own step, which is used here. That step is calculated in our DFT code, and is taken to be the same in VASP."}, "notes": ["Charges from +1 to −3 were calculated, in a supercell of 72 atoms whose images lie 11.4 Å apart. There, at one mean-value k-point, away from Γ, VASP relaxed 21 defect structures with PBEsol, and then, with r²SCAN+rVV10, the best at each charge that the defect held. A relaxation stops, often at its first step in the second functional, once it is predicted to gain under 4 meV more in the first or 8 meV in the second, and that gain is counted. One that runs out of steps may have up to 50 meV left. The size correction (after Kumagai and Oba) uses a static permittivity of 12.1 to 19.0 by axis. Of two sites it is on the one that is lowest at a charge of +1, by 0.05 eV in PBEsol. Its other charges were started only there, and on another site its levels may differ.", "Only the nearest neighbours are listed, so longer bonds may be left out.", "The remaining notes are on the crystal's structure and ground state.", "The gap in r²SCAN+rVV10 is typically 20 to 30% too narrow, by our tests."], "structure": {"cell": {"a": 15.04, "b": 5.689, "c": 11.33, "beta": 111.17}, "sites": [["Ca", "4e", 0.1059, 0.2211, 0.3068], ["Ca", "4e", 0.3342, 0.231, 0.1672], ["Sb", "4e", 0.124, 0.7421, 0.5721], ["Sb", "4e", 0.3846, 0.6596, 0.9467], ["S", "4e", 0.0976, 0.7225, 0.2754], ["S", "4e", 0.1209, 0.191, 0.0633], ["S", "4e", 0.2983, 0.7309, 0.1581], ["S", "4e", 0.3044, 0.2206, 0.4033], ["S", "4e", 0.4998, 0.0111, 0.6534]], "relaxed_in": "r²SCAN+rVV10", "starting_structure": "a measured one from the Crystallography Open Database"}, "values": {"host_band_gap_eV": 2.39, "stable_charges": [1, -1, -3], "further_charges_may_be_stable": true, "transition_levels": [{"charges": "+1/-1", "above_valence_band_eV": 1.48, "below_conduction_band_eV": 0.91}, {"charges": "-1/-3", "above_valence_band_eV": 1.73, "below_conduction_band_eV": 0.66}]}, "ground_state": {"method": "r²SCAN+rVV10", "program": "our DFT code", "energy_above_hull_meV_per_atom": 1, "magnetic_order": "none"}, "notes_on_the_results": {"notes": ["VASP then ran DD-RSH-CAM on five of the defect's structures and on the perfect cell, with the atoms held. Those are the states that were stable in r²SCAN or might become so, and the hybrid hasn't tested any other charge. The valence-band top is the perfect cell's highest level, moved by DD-RSH-CAM's own step from its k-point to the true top, and the gap of 2.4 eV is DD-RSH-CAM's by our DFT code. These values leave out spin–orbit coupling, which narrows the ground state's gap by 0.05 eV. The step from the perfect cell's highest filled level to the valence-band top is 0.38 eV, by two DD-RSH-CAM runs in our DFT code on r²SCAN+rVV10's structures: the perfect supercell at its one k-point, and the crystal's own cell on a k-mesh. Having only one k-point shifts that level, usually downwards through the exact exchange, and counting the step from it cancels that error. DD-RSH-CAM's share of exact exchange falls from 100% at short range to 14% at long range, which is the inverse of the crystal's electronic permittivity, and is half way between at 0.4 Å.", "As the Fermi level rises through the gap, the defect's charge goes from +1 to −1, then −3. (+1/−1) lies 1.48 eV above the valence-band top and 0.91 eV below the conduction-band bottom. It takes more than one electron at once, but there the charge 0 lies 0.06 eV higher, so near that a negative U isn't shown. (−1/−3) lies 1.73 eV above the valence-band top and 0.66 eV below the conduction-band bottom. It takes more than one electron at once (negative U), and there the charge −2 lies 0.23 eV higher.", "Counting from the valence-band top, the study from r²SCAN+rVV10's energies, in HSE06's gap of 2.1 eV, has (+1/−1) at 1.19 eV; (−1/−3) at 1.54 eV. That puts (+1/−1) 0.96 eV and (−1/−3) 0.60 eV below HSE06's conduction-band bottom.", "At a charge of +1, it has 3 S at 2.37 to 2.47 Å, where Sb had 3 S at 2.44 to 2.55 Å. At a charge of −1, it has 2 S at 2.46 Å, where Sb had 3 S at 2.44 to 2.55 Å (of which 1 S is now 3.61 Å away), and lies 0.8 Å off the site. At a charge of −3, it has 2 S at 2.55 to 2.84 Å, where Sb had 3 S at 2.44 to 2.55 Å (of which 2 S are now 3.65 to 4.42 Å away), and lies 1.8 Å off the site."]}, "run_times": {"this_property": ["Our DFT code, r²SCAN DFPT permittivity and Born charges with their ground state (36 atoms, 18 k-points, 240-point k-mesh for the density and further k-points of its own for the field's response): 29 s on one H100 GPU.", "Our DFT code, RPA@r²SCAN dielectric matrix at one q-point with its ground state (36 atoms, 2 k-points, 3,771 empty bands, 100 eV screening cutoff): 8.4 min on 16 vCPUs (Intel Xeon).", "Our DFT code, DD-RSH-CAM single point (36 atoms, 12 k-points): 2.9 min on 32 vCPUs (AMD EPYC).", "Our DFT code, DD-RSH-CAM's screened stand-in single point with band energies (36 atoms, 12 k-points, bands at 2 k-points): 4.9 min on 32 vCPUs (Intel Xeon).", "Our DFT code, r²SCAN single point (36 atoms, 12 k-points): 28 s on 4 vCPUs (AMD EPYC).", "Our DFT code, r²SCAN single point (36 atoms, 48 k-points): 23 s on 16 vCPUs (AMD EPYC).", "Our DFT code, r²SCAN single point with band energies, 6 runs (36 atoms, 12 k-points): from 13 s (bands at 10 k-points) to 52 s (bands at 60 k-points) on 16 vCPUs (AMD EPYC), summing to 2.6 min.", "Our DFT code, HSE06 single point with band energies (36 atoms, 12 k-points, bands at 2 k-points): 3.6 min on 32 vCPUs (Intel Xeon).", "Our DFT code, r²SCAN single point with band energies (36 atoms, 30 k-points, bands at 4 k-points): 25 s on 16 vCPUs (Intel Xeon).", "Our DFT code, r²SCAN DFPT Γ-point phonons, permittivity and Born charges with their ground state (36 atoms, 18 k-points): 92 min on 16 vCPUs (Intel Xeon).", "pydefect, finite-size charge corrections, 26 runs: 1 to 3 s each on 4 vCPUs (AMD EPYC), summing to 59 s.", "Our DFT code, DD-RSH-CAM single point of the perfect supercell for the step to the valence-band top (72 atoms, 1 k-point): 24 s on 16 vCPUs (Intel Xeon).", "Our DFT code, DD-RSH-CAM single point with band edges for the step to the valence-band top (36 atoms, 30 k-points): 1.9 min on 16 vCPUs (Intel Xeon).", "Its runs, timed or not, include those on the perfect crystal, and the semilocal search for the defect's structures."]}}